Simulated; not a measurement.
{"formula": "FeNpO4", "space_group": "P2_1/c", "property": "effective masses", "method": {"name": "r²SCAN+U without spin–orbit coupling or phonons, as the bare bands' conductivity masses, averaged over each edge's carriers at 300 K", "program": "The DFT code and BoltzTraP2 26.3.1"}, "notes": ["A carrier's mass is the harmonic mean over directions.", "The distance to the next band is the least at one k-point, among the states within 0.1 eV of the edge.", "The moments are held in their order, which a real crystal may have lost at 300 K. Another order, even of nearly the same energy, can halve or double a heavy mass.", "Values are capped at 50 mₑ. A heavier mass is only rough, and the interpolation's noise can make it far too light.", "These masses can depend strongly on the U, and with the same U two codes differed by a quarter in one of our tests. Real carriers in such a crystal may hop as small polarons, which are left out.", "In reality an actinide's 5f bands are much changed by spin–orbit coupling and by correlation, which are left out, so the figures for any edge that is made of them are only a rough guide.", "Coordinates of k are in the reciprocal axes of the conventional cell.", "The remaining notes are on the crystal's structure and ground state.", "A partly filled 5f shell has several states in r²SCAN, and a calculation can end in one that is up to 0.1 eV per atom above the lowest, with another gap and another ranking of the magnetic orders.", "The ground state's moments on neptunium are the spins alone, without the orbital moments that spin–orbit coupling brings. The real moments on neptunium, and their order, may be quite different, or they may vanish.", "r²SCAN puts the filled 5f levels of neptunium too high and the empty ones too low, so the real gap may be much wider than r²SCAN's, as it was by 1.5 to 2 eV in our tests of three dioxides.", "With spin–orbit coupling a gap in r²SCAN+U is usually too narrow, so it needn't be nearer the real one than the gap without.", "r²SCAN+U can choose the wrong magnetic order, or give one to a crystal that really has none."], "caution": "Some of these results are doubtful; see the notes after them.", "structure": {"cell": {"a": 5.689, "b": 4.946, "c": 6.064, "beta": 114.72}, "sites": [["Fe", "2a", 0, 0, 0], ["Np", "2d", 0.5, 0, 0.5], ["O", "4e", 0.1729, 0.1956, 0.3706], ["O", "4e", 0.3429, 0.7045, 0.6574]], "relaxed_in": "r²SCAN+U (U = 2.5 eV on Fe)", "starting_structure": "a calculated one from the Alexandria database"}, "values": {"electron_mass_mₑ": 2.8, "electron_masses_by_direction_mₑ": {"along c": 1.7, "along b": 2.2, "normal to the bc plane": "over 50"}, "electron_density_of_states_mass_mₑ": 6.5, "effective_density_of_conduction_states_at_300_K_per_cm3": 4.1e+20, "conduction_bottom_at": "zone-boundary point k = (0.5, 0.5, −0.5)", "distance_to_the_next_conduction_band_of_its_spin_eV": 0.06, "hole_mass_mₑ": 5.2, "hole_masses_by_direction_mₑ": {"along [101]": 1.9, "at 5° from [10−1]": 49, "along b": "over 50"}, "hole_density_of_states_mass_mₑ": 12, "effective_density_of_valence_states_at_300_K_per_cm3": 1.1e+21, "valence_top_at": "zone-boundary point k = (0.5, 0.5, −0.5)", "distance_to_the_next_valence_band_of_its_spin_eV": 0.66}, "ground_state": {"method": "r²SCAN+U", "program": "dft", "energy_above_hull_meV_per_atom": 92, "magnetic_order": "antiferromagnetic"}, "notes_on_the_results": {"notes": ["Electrons, whose edge lies at the zone-boundary point k = (0.5, 0.5, −0.5): 1.72 mₑ along c, 2.19 along b and 56 normal to the bc plane, with a harmonic mean of 2.85. Their density-of-states mass, with all bands and valleys, is 6.48 mₑ. At the edge's own wavevector, the next band of its spin lies 0.11 eV higher. Among the states within 0.1 eV of the edge, that vertical distance falls to about 0.06 eV.", "Holes, whose edge lies at the zone-boundary point k = (0.5, 0.5, −0.5): 1.87 mₑ along [101], 48.9 at 5° from [10−1] and 54 along b, with a harmonic mean of 5.23. Their density-of-states mass, with all bands and valleys, is 12.3 mₑ. At the edge's own wavevector, the next band of its spin lies 1.01 eV lower. Among the states within 0.1 eV of the edge, that vertical distance falls to about 0.66 eV.", "HSE06 puts the conduction bottom at Γ, so the electrons' masses may differ from these.", "The gap of these bands, 0.71 eV, is well under HSE06's, 1.32, so their edges may be other states than the real ones, or have other shapes."], "on_the_method": {"known_error": "We have no test on magnets or on bands as narrow as its holes', whose masses depend strongly on the functional and the U, and whose real carriers often hop as small polarons."}}, "run_times": {"this_property": ["r²SCAN+U single point with band energies, 5 runs (12 atoms, 240 k-points, spin-polarised): from 25 s (bands at 176 k-points) to 72 s (bands at 263 k-points) on 16 vCPUs, summing to 3.9 min.", "BoltzTraP2, band interpolation and Boltzmann transport (12 atoms, 8 bands, 706 irreducible k-points): 14 s on 4 vCPUs (Intel Xeon).", "Together these used 63 vCPU-minutes."]}}